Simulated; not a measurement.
{"material": "amorphous Zr₀.₉Al₀.₁O₁.₉₅ on AlGaAs₂", "family": "amorphous insulators on silicon, germanium and other cubic channels", "design": {"channel": "AlGaAs2", "host": "Zr", "guest": "Al", "share": 0.1, "nitrogen": 0}, "what": "one periodic stack of amorphous Zr₀.₉Al₀.₁O₁.₉₅ and AlGaAs₂(001), with two interfaces", "formula": "Al28Ga24Zr39As40O96", "method": "A stack is periodic, with two abrupt interfaces on AlGaAs₂(001), and has no native oxide, interlayer, hydrogen or fixed charge. Both of the channel's faces end in Al and Ga. The insulator has just enough extra anions to take the electrons of the faces' cut bonds. The channel is an unstrained, ordered cell of eight atoms, and not a random alloy. The insulator was melted and quenched between the faces by the learned potential PET-MAD, with every mass set to 25 u, under restraints that keep the channel whole, its back bonds free of anions, the anions apart and the film unpolarised. Then r²SCAN relaxed it for up to about eight steps at one k-point, with the channel's inner planes held, and lined up the two sides by the potentials at their atoms. The insulator's edges are medians over 6 cells of the glass alone, which PET-MAD quenched and r²SCAN relaxed. They are from PBE0 with 1/ε∞ of exact exchange, in one snapshot of PET-MAD's zero-point and 300 K vibrations. The channel's edges are HSE06's at r²SCAN's lattice, with the valence edge raised as spin–orbit coupling raises r²SCAN's. The code is our DFT code, but for the channel's lattice and spin–orbit shift and the glass's ε∞, which are VASP's.", "check_against_measurements": {"summary": "This method failed its check, against internal photoemission from one group on 12 channels and photoemission from seven groups on silicon. Between channels, a change in the insulator's conduction edge over the channel's valence edge was 0.68 eV off (root mean square), where 0.5 was allowed and predicting no change gives 0.70. A change of insulator was 0.69 eV off for electrons, against 0.64, and 0.87 for holes, against 0.92. Without silica, both were about twice as far off as predicting no change. Against internal photoemission, the conduction edges of insulators other than silica lay 0.5 eV too low on silicon, on average, and 0.5 eV too high on germanium. Barriers for holes were 0.7 eV too high on average, and Al₂O₃'s and HfO₂'s on silicon 0.9 to 2.3 eV too high. Nine of the alloy channels weren't compared, SiGe among them. The channel's gap, which the barrier for electrons subtracts, is unchecked, as are the density, the permittivity and the bonds.", "properties": {}}, "caveats": ["The potential feels no long-range field, and it sets where the ions near the interface end up, and so the interface's dipole. Melting eight pairs again in r²SCAN moved their mean barriers by up to 0.7 eV, and the standard errors leave that out.", "A stack has a gap if r²SCAN gives it over 0.3 eV at its one k-point. The others are averaged in, and the mean is unsound if they are the majority.", "By our own rule, a cell is partly crystallised if its cations' strongest Bragg peak is over half a perfect crystal's. Glassy ones have 0.15 to 0.4 of it, and some lie between.", "The hybrid's gaps of these glasses can miss those of real films by about 2 eV either way. Silica's is 9.9 eV against a measured 8.9 (Afanas'ev and Stesmans, 2000)."], "this_stack": {"electron_barrier_ev": 0.627, "hole_barrier_ev": 3.283, "r2scan_gap_at_one_k_point_ev": 2.009}, "mean_of_all_stacks": {"electron_barrier_ev": 0.97, "hole_barrier_ev": 2.939, "percent_with_a_gap": 100.0}, "partly_crystallised": false, "strongest_bragg_peak_of_the_cations": 0.258, "mean_atom_of_the_channel_faces": {"bonds_to_insulator_anions": 2.062, "bonds_to_insulator_cations": 0.062, "bonds_along_the_face": 0.0, "share_with_under_four_bonds": 0.0}, "largest_force_left_ev_angstrom": 0.066, "quench_ps": 13.8, "structure_from_learned_potential": {"lattice_angstrom": [[11.347, 0.0, 0.0], [0.0, 11.347, 0.0], [0.0, 0.0, 30.974]], "sites_fractional": [["Al", 0.9819, 0.986, 0.458], ["Ga", 0.2705, 0.264, 0.4575], ["Al", 0.9876, 0.4802, 0.4609], ["Ga", 0.2631, 0.7674, 0.4571], ["Al", 0.4688, 0.9736, 0.4696], ["Ga", 0.7724, 0.2621, 0.4477], ["Al", 0.4748, 0.4862, 0.4617], ["Ga", 0.771, 0.7775, 0.4557], ["As", 0.1283, 0.3764, 0.414], ["As", 0.3812, 0.1191, 0.416], ["As", 0.122, 0.8765, 0.4124], ["As", 0.3764, 0.6253, 0.413], ["As", 0.619, 0.3788, 0.414], ["As", 0.8775, 0.1165, 0.4076], ["As", 0.6193, 0.8837, 0.4166], ["As", 0.8815, 0.6268, 0.4154], ["Al", 0.0038, 0.2505, 0.3665], ["Ga", 0.2492, 0.0021, 0.368], ["Al", 0.0022, 0.75, 0.3668], ["Ga", 0.2517, 0.5024, 0.3671], ["Al", 0.4997, 0.2479, 0.3677], ["Ga", 0.7437, 0.9974, 0.3658], ["Al", 0.5026, 0.7511, 0.3683], ["Ga", 0.7494, 0.5033, 0.3681], ["As", 0.1246, 0.125, 0.3206], ["As", 0.3754, 0.375, 0.3206], ["As", 0.1246, 0.625, 0.3206], ["As", 0.3754, 0.875, 0.3206], ["As", 0.6246, 0.125, 0.3206], ["As", 0.8754, 0.375, 0.3206], ["As", 0.6246, 0.625, 0.3206], ["As", 0.8754, 0.875, 0.3206], ["Al", 0.0, 0.0, 0.2748], ["Ga", 0.25, 0.25, 0.2748], ["Al", 0.0, 0.5, 0.2748], ["Ga", 0.25, 0.75, 0.2748], ["Al", 0.5, 0.0, 0.2748], ["Ga", 0.75, 0.25, 0.2748], ["Al", 0.5, 0.5, 0.2748], ["Ga", 0.75, 0.75, 0.2748], ["As", 0.1246, 0.375, 0.229], ["As", 0.3754, 0.125, 0.229], ["As", 0.1246, 0.875, 0.229], ["As", 0.3754, 0.625, 0.229], ["As", 0.6246, 0.375, 0.229], ["As", 0.8754, 0.125, 0.229], ["As", 0.6246, 0.875, 0.229], ["As", 0.8754, 0.625, 0.229], ["Al", 0.0, 0.25, 0.1832], ["Ga", 0.25, 0.0, 0.1832], ["Al", 0.0, 0.75, 0.1832], ["Ga", 0.25, 0.5, 0.1832], ["Al", 0.5, 0.25, 0.1832], ["Ga", 0.75, 0.0, 0.1832], ["Al", 0.5, 0.75, 0.1832], ["Ga", 0.75, 0.5, 0.1832], ["As", 0.1246, 0.125, 0.1374], ["As", 0.3754, 0.375, 0.1374], ["As", 0.1246, 0.625, 0.1374], ["As", 0.3754, 0.875, 0.1374], ["As", 0.6246, 0.125, 0.1374], ["As", 0.8754, 0.375, 0.1374], ["As", 0.6246, 0.625, 0.1374], ["As", 0.8754, 0.875, 0.1374], ["Al", 0.9986, 0.0037, 0.0919], ["Ga", 0.2511, 0.2455, 0.089], ["Al", 0.9962, 0.5035, 0.0894], ["Ga", 0.2469, 0.7552, 0.0906], ["Al", 0.4977, 0.0006, 0.0896], ["Ga", 0.7462, 0.2586, 0.0898], ["Al", 0.5037, 0.4993, 0.0901], ["Ga", 0.7442, 0.7563, 0.0909], ["As", 0.1163, 0.3693, 0.0448], ["As", 0.3724, 0.1189, 0.0376], ["As", 0.1186, 0.8799, 0.0427], ["As", 0.3716, 0.6266, 0.0475], ["As", 0.6293, 0.3833, 0.0393], ["As", 0.8748, 0.1306, 0.0471], ["As", 0.6039, 0.8609, 0.0471], ["As", 0.8784, 0.6397, 0.0424], ["Al", 0.0207, 0.2212, 0.9981], ["Ga", 0.2238, 0.0002, 0.9892], ["Al", 0.957, 0.8043, 0.9973], ["Ga", 0.2507, 0.4953, 0.0053], ["Al", 0.4686, 0.2816, 0.9975], ["Ga", 0.7293, 0.0006, 0.0137], ["Al", 0.4837, 0.6874, 0.9846], ["Ga", 0.7476, 0.5374, 0.9929], ["O", 0.1646, 0.5623, 0.8149], ["O", 0.4047, 0.1872, 0.6737], ["O", 0.8527, 0.8848, 0.7395], ["O", 0.064, 0.751, 0.7589], ["Zr", 0.7178, 0.3248, 0.7392], ["O", 0.9442, 0.6932, 0.5664], ["Zr", 0.6551, 0.1502, 0.5509], ["O", 0.3291, 0.4217, 0.8919], ["O", 0.3727, 0.3995, 0.9832], ["O", 0.4697, 0.8247, 0.9596], ["O", 0.0219, 0.4049, 0.7532], ["O", 0.1737, 0.6895, 0.4983], ["Zr", 0.6003, 0.6491, 0.9041], ["Zr", 0.8743, 0.3651, 0.5373], ["O", 0.4906, 0.0275, 0.898], ["Zr", 0.1178, 0.6182, 0.5491], ["O", 0.8387, 0.7024, 0.7933], ["Zr", 0.5096, 0.5702, 0.6434], ["O", 0.6696, 0.0826, 0.9673], ["O", 0.0086, 0.2628, 0.5704], ["O", 0.1831, 0.566, 0.9579], ["O", 0.5719, 0.4645, 0.8993], ["O", 0.2362, 0.9209, 0.9328], ["O", 0.7938, 0.6915, 0.692], ["Zr", 0.6443, 0.4099, 0.8429], ["O", 0.3557, 0.6578, 0.666], ["O", 0.651, 0.4873, 0.7719], ["Al", 0.4425, 0.4384, 0.9316], ["O", 0.826, 0.505, 0.94], ["O", 0.4203, 0.4293, 0.6212], ["Zr", 0.4583, 0.4714, 0.7595], ["Zr", 0.3478, 0.3581, 0.5488], ["O", 0.9173, 0.042, 0.8], ["O", 0.0023, 0.9482, 0.5637], ["O", 0.7568, 0.4905, 0.5419], ["Zr", 0.8452, 0.9088, 0.9167], ["O", 0.9727, 0.2678, 0.9464], ["O", 0.683, 0.5453, 0.6231], ["O", 0.4655, 0.4275, 0.8196], ["O", 0.5083, 0.7649, 0.8718], ["O", 0.4592, 0.9078, 0.5872], ["O", 0.6299, 0.3176, 0.6741], ["O", 0.756, 0.2953, 0.885], ["O", 0.2325, 0.0808, 0.7269], ["O", 0.3986, 0.1435, 0.8034], ["Zr", 0.4011, 0.0804, 0.5711], ["Zr", 0.3537, 0.7824, 0.6154], ["O", 0.9074, 0.4769, 0.6135], ["O", 0.5304, 0.5487, 0.5081], ["Zr", 0.075, 0.4078, 0.8164], ["O", 0.1234, 0.1243, 0.9726], ["O", 0.5462, 0.5875, 0.7107], ["O", 0.3732, 0.6324, 0.7673], ["O", 0.6317, 0.6405, 0.973], ["Al", 0.2262, 0.9388, 0.7071], ["O", 0.7598, 0.754, 0.9043], ["Zr", 0.1991, 0.5592, 0.8967], ["O", 0.9804, 0.2389, 0.8552], ["O", 0.758, 0.2208, 0.5064], ["O", 0.8393, 0.904, 0.9829], ["O", 0.2962, 0.8361, 0.7425], ["Zr", 0.7662, 0.3788, 0.6365], ["Zr", 0.6413, 0.6194, 0.5482], ["O", 0.2389, 0.4915, 0.562], ["O", 0.2422, 0.0052, 0.5676], ["Zr", 0.856, 0.8528, 0.5501], ["Zr", 0.6954, 0.9783, 0.7423], ["Zr", 0.3104, 0.3253, 0.6536], ["Zr", 0.3606, 0.1812, 0.7416], ["Al", 0.5529, 0.1636, 0.8012], ["O", 0.5216, 0.7961, 0.6594], ["O", 0.2275, 0.317, 0.8072], ["O", 0.2597, 0.7389, 0.8696], ["Al", 0.0306, 0.24, 0.6277], ["O", 0.4972, 0.2464, 0.5533], ["O", 0.002, 0.608, 0.6771], ["O", 0.0815, 0.0952, 0.6225], ["O", 0.7553, 0.2708, 0.5864], ["O", 0.4329, 0.5989, 0.939], ["Zr", 0.1068, 0.8352, 0.8914], ["O", 0.5115, 0.0567, 0.7301], ["O", 0.9452, 0.8144, 0.6373], ["O", 0.2446, 0.2251, 0.5169], ["O", 0.8854, 0.3668, 0.47], ["O", 0.5612, 0.0915, 0.612], ["O", 0.0916, 0.4168, 0.886], ["Zr", 0.9603, 0.8744, 0.7972], ["Zr", 0.9047, 0.388, 0.9035], ["Zr", 0.5808, 0.1416, 0.6767], ["O", 0.0107, 0.0057, 0.8985], ["O", 0.7306, 0.1516, 0.7211], ["O", 0.9202, 0.8361, 0.8583], ["Zr", 0.9648, 0.7749, 0.7027], ["O", 0.129, 0.8725, 0.8233], ["O", 0.514, 0.0486, 0.5172], ["Zr", 0.3483, 0.279, 0.8511], ["O", 0.3728, 0.3826, 0.4816], ["O", 0.7308, 0.7638, 0.5958], ["O", 0.0495, 0.0848, 0.4919], ["O", 0.7588, 0.2907, 0.8011], ["Zr", 0.8636, 0.6553, 0.8583], ["O", 0.6741, 0.9784, 0.6734], ["O", 0.2795, 0.9098, 0.6534], ["O", 0.7646, 0.0497, 0.8858], ["O", 0.8825, 0.886, 0.4835], ["O", 0.9118, 0.2828, 0.6608], ["O", 0.6061, 0.8, 0.7481], ["O", 0.8114, 0.4471, 0.7033], ["Zr", 0.7145, 0.6553, 0.7471], ["O", 0.4874, 0.6612, 0.5887], ["Zr", 0.6215, 0.9019, 0.6181], ["O", 0.2964, 0.2334, 0.5963], ["Zr", 0.2172, 0.7246, 0.7972], ["O", 0.9065, 0.4803, 0.8441], ["Zr", 0.828, 0.1524, 0.8366], ["O", 0.1854, 0.7567, 0.5936], ["O", 0.6958, 0.5849, 0.8514], ["O", 0.5077, 0.2753, 0.9419], ["Zr", 0.4081, 0.875, 0.9057], ["O", 0.1296, 0.3415, 0.6562], ["O", 0.082, 0.9068, 0.6902], ["O", 0.2454, 0.1728, 0.885], ["O", 0.3454, 0.3683, 0.7207], ["O", 0.0431, 0.66, 0.8819], ["Zr", 0.0981, 0.9144, 0.6205], ["Zr", 0.1116, 0.1174, 0.5484], ["O", 0.5447, 0.2776, 0.7573], ["Zr", 0.8608, 0.6472, 0.6245], ["O", 0.01, 0.4931, 0.5173], ["Zr", 0.4414, 0.7483, 0.7188], ["O", 0.9969, 0.8091, 0.9428], ["O", 0.7238, 0.7425, 0.5122], ["O", 0.3692, 0.8665, 0.481], ["O", 0.732, 0.9849, 0.5667], ["Zr", 0.6103, 0.1461, 0.9139], ["O", 0.552, 0.2388, 0.8519], ["Zr", 0.0849, 0.1611, 0.9058], ["Zr", 0.9935, 0.4342, 0.6924], ["O", 0.6691, 0.0612, 0.8]]}, "structure_after_r2scan": {"lattice_angstrom": [[11.347, 0.0, 0.0], [0.0, 11.347, 0.0], [0.0, 0.0, 30.974]], "sites_fractional": [["Al", 0.9785, 0.9884, 0.4587], ["Ga", 0.2676, 0.2628, 0.46], ["Al", 0.9847, 0.4799, 0.4618], ["Ga", 0.263, 0.769, 0.4582], ["Al", 0.4677, 0.9755, 0.4701], ["Ga", 0.7659, 0.2628, 0.4485], ["Al", 0.4736, 0.4819, 0.4638], ["Ga", 0.7667, 0.7744, 0.456], ["As", 0.1272, 0.3757, 0.4156], ["As", 0.3784, 0.1205, 0.4171], ["As", 0.1212, 0.8782, 0.4139], ["As", 0.3757, 0.6243, 0.4152], ["As", 0.6156, 0.3791, 0.4142], ["As", 0.8742, 0.1189, 0.4087], ["As", 0.6178, 0.8833, 0.4172], ["As", 0.8799, 0.6269, 0.416], ["Al", 0.0033, 0.2506, 0.3668], ["Ga", 0.2487, 0.002, 0.3681], ["Al", 0.0024, 0.7507, 0.3672], ["Ga", 0.2515, 0.5021, 0.3677], ["Al", 0.498, 0.247, 0.3677], ["Ga", 0.7435, 0.9969, 0.3658], ["Al", 0.5009, 0.7495, 0.3687], ["Ga", 0.749, 0.5026, 0.3679], ["As", 0.1246, 0.125, 0.3206], ["As", 0.3754, 0.375, 0.3206], ["As", 0.1246, 0.625, 0.3206], ["As", 0.3754, 0.875, 0.3206], ["As", 0.6246, 0.125, 0.3206], ["As", 0.8754, 0.375, 0.3206], ["As", 0.6246, 0.625, 0.3206], ["As", 0.8754, 0.875, 0.3206], ["Al", 0.0, 0.0, 0.2748], ["Ga", 0.25, 0.25, 0.2748], ["Al", 0.0, 0.5, 0.2748], ["Ga", 0.25, 0.75, 0.2748], ["Al", 0.5, 0.0, 0.2748], ["Ga", 0.75, 0.25, 0.2748], ["Al", 0.5, 0.5, 0.2748], ["Ga", 0.75, 0.75, 0.2748], ["As", 0.1246, 0.375, 0.229], ["As", 0.3754, 0.125, 0.229], ["As", 0.1246, 0.875, 0.229], ["As", 0.3754, 0.625, 0.229], ["As", 0.6246, 0.375, 0.229], ["As", 0.8754, 0.125, 0.229], ["As", 0.6246, 0.875, 0.229], ["As", 0.8754, 0.625, 0.229], ["Al", 0.0, 0.25, 0.1832], ["Ga", 0.25, 0.0, 0.1832], ["Al", 0.0, 0.75, 0.1832], ["Ga", 0.25, 0.5, 0.1832], ["Al", 0.5, 0.25, 0.1832], ["Ga", 0.75, 0.0, 0.1832], ["Al", 0.5, 0.75, 0.1832], ["Ga", 0.75, 0.5, 0.1832], ["As", 0.1246, 0.125, 0.1374], ["As", 0.3754, 0.375, 0.1374], ["As", 0.1246, 0.625, 0.1374], ["As", 0.3754, 0.875, 0.1374], ["As", 0.6246, 0.125, 0.1374], ["As", 0.8754, 0.375, 0.1374], ["As", 0.6246, 0.625, 0.1374], ["As", 0.8754, 0.875, 0.1374], ["Al", 0.0013, 0.0003, 0.0912], ["Ga", 0.2525, 0.2438, 0.0888], ["Al", 0.0006, 0.5006, 0.0894], ["Ga", 0.2497, 0.751, 0.0904], ["Al", 0.5021, 0.9956, 0.0892], ["Ga", 0.7496, 0.2534, 0.0898], ["Al", 0.5051, 0.4959, 0.0901], ["Ga", 0.748, 0.7528, 0.0912], ["As", 0.1198, 0.3665, 0.0434], ["As", 0.3739, 0.1138, 0.0378], ["As", 0.1191, 0.8729, 0.0417], ["As", 0.3774, 0.6236, 0.0471], ["As", 0.629, 0.3754, 0.039], ["As", 0.8771, 0.1251, 0.0458], ["As", 0.6095, 0.855, 0.0461], ["As", 0.8839, 0.6371, 0.0427], ["Al", 0.0248, 0.2151, 0.9979], ["Ga", 0.2302, 0.9932, 0.9899], ["Al", 0.9583, 0.799, 0.9946], ["Ga", 0.259, 0.4908, 0.0045], ["Al", 0.4708, 0.2698, 0.9955], ["Ga", 0.7352, 0.9929, 0.0108], ["Al", 0.5018, 0.6818, 0.986], ["Ga", 0.7536, 0.525, 0.9965], ["O", 0.1846, 0.542, 0.8159], ["O", 0.3905, 0.1748, 0.6854], ["O", 0.8758, 0.8805, 0.7471], ["O", 0.0804, 0.7519, 0.7675], ["Zr", 0.7139, 0.3112, 0.7393], ["O", 0.9411, 0.6999, 0.5663], ["Zr", 0.6481, 0.1565, 0.5538], ["O", 0.3371, 0.4124, 0.8908], ["O", 0.3762, 0.3891, 0.9824], ["O", 0.4653, 0.8179, 0.9637], ["O", 0.0227, 0.379, 0.757], ["O", 0.1728, 0.6903, 0.4997], ["Zr", 0.6294, 0.6231, 0.9062], ["Zr", 0.8711, 0.3615, 0.5374], ["O", 0.4977, 0.0096, 0.8976], ["Zr", 0.115, 0.6198, 0.5499], ["O", 0.8448, 0.6536, 0.7818], ["Zr", 0.4949, 0.5552, 0.644], ["O", 0.6629, 0.0837, 0.9694], ["O", 0.9999, 0.2615, 0.5742], ["O", 0.1972, 0.5635, 0.9559], ["O", 0.5753, 0.4467, 0.8967], ["O", 0.2472, 0.9111, 0.9337], ["O", 0.809, 0.6871, 0.6894], ["Zr", 0.6428, 0.392, 0.8401], ["O", 0.3598, 0.6585, 0.667], ["O", 0.6379, 0.4684, 0.772], ["Al", 0.4483, 0.4286, 0.9313], ["O", 0.8228, 0.4835, 0.9431], ["O", 0.4053, 0.4154, 0.6231], ["Zr", 0.4496, 0.4715, 0.7603], ["Zr", 0.3394, 0.3534, 0.5517], ["O", 0.9449, 0.0699, 0.799], ["O", 0.9943, 0.9454, 0.5685], ["O", 0.7688, 0.4967, 0.5512], ["Zr", 0.8588, 0.8925, 0.9104], ["O", 0.9772, 0.2609, 0.946], ["O", 0.6708, 0.5431, 0.626], ["O", 0.4623, 0.4037, 0.818], ["O", 0.5366, 0.7452, 0.8781], ["O", 0.4572, 0.9037, 0.5861], ["O", 0.6305, 0.3068, 0.6749], ["O", 0.7604, 0.2838, 0.8834], ["O", 0.2198, 0.0721, 0.7348], ["O", 0.3971, 0.1217, 0.8046], ["Zr", 0.3956, 0.0737, 0.5717], ["Zr", 0.3538, 0.7823, 0.6172], ["O", 0.9092, 0.4898, 0.6288], ["O", 0.5377, 0.5393, 0.5102], ["Zr", 0.0844, 0.3923, 0.8177], ["O", 0.1254, 0.1148, 0.9724], ["O", 0.5417, 0.5777, 0.7096], ["O", 0.3828, 0.6342, 0.7709], ["O", 0.653, 0.6423, 0.9741], ["Al", 0.2324, 0.9351, 0.7095], ["O", 0.7874, 0.7326, 0.8981], ["Zr", 0.2072, 0.5463, 0.8948], ["O", 0.9843, 0.2334, 0.8581], ["O", 0.7486, 0.226, 0.508], ["O", 0.8413, 0.8973, 0.9769], ["O", 0.3108, 0.8347, 0.743], ["Zr", 0.7612, 0.382, 0.6382], ["Zr", 0.6395, 0.6178, 0.5506], ["O", 0.2332, 0.4903, 0.5631], ["O", 0.2353, 0.0006, 0.5696], ["Zr", 0.8504, 0.8571, 0.5488], ["Zr", 0.711, 0.9584, 0.7426], ["Zr", 0.302, 0.3063, 0.6571], ["Zr", 0.3242, 0.1949, 0.7534], ["Al", 0.5516, 0.1232, 0.7934], ["O", 0.5115, 0.8149, 0.6615], ["O", 0.2415, 0.29, 0.8047], ["O", 0.2797, 0.7267, 0.8714], ["Al", 0.0185, 0.2334, 0.6317], ["O", 0.4915, 0.2469, 0.5569], ["O", 0.0358, 0.5941, 0.6967], ["O", 0.0728, 0.0905, 0.626], ["O", 0.7526, 0.2755, 0.5876], ["O", 0.4595, 0.5844, 0.9423], ["Zr", 0.1271, 0.8292, 0.893], ["O", 0.5327, 0.0259, 0.7404], ["O", 0.9612, 0.7938, 0.6431], ["O", 0.2389, 0.2208, 0.5199], ["O", 0.878, 0.3698, 0.4709], ["O", 0.5483, 0.0897, 0.6172], ["O", 0.0996, 0.4063, 0.8879], ["Zr", 0.0043, 0.91, 0.7974], ["Zr", 0.907, 0.3795, 0.903], ["Zr", 0.5707, 0.1316, 0.6865], ["O", 0.0226, 0.9922, 0.8947], ["O", 0.734, 0.1407, 0.7232], ["O", 0.9229, 0.8344, 0.8458], ["Zr", 0.9768, 0.757, 0.7106], ["O", 0.1627, 0.8784, 0.8278], ["O", 0.5098, 0.0514, 0.5183], ["Zr", 0.3679, 0.26, 0.8537], ["O", 0.37, 0.3806, 0.4851], ["O", 0.7265, 0.7687, 0.5964], ["O", 0.0379, 0.0834, 0.4962], ["O", 0.7628, 0.285, 0.8004], ["Zr", 0.8816, 0.6457, 0.8471], ["O", 0.678, 0.9759, 0.675], ["O", 0.2764, 0.9134, 0.6541], ["O", 0.7724, 0.0397, 0.8871], ["O", 0.8783, 0.8865, 0.4835], ["O", 0.8994, 0.2807, 0.6636], ["O", 0.6249, 0.7811, 0.7455], ["O", 0.8034, 0.4508, 0.7096], ["Zr", 0.7218, 0.6188, 0.7402], ["O", 0.4836, 0.6566, 0.5911], ["Zr", 0.6179, 0.9102, 0.619], ["O", 0.2911, 0.2211, 0.5995], ["Zr", 0.2298, 0.7144, 0.801], ["O", 0.93, 0.4712, 0.8429], ["Zr", 0.8275, 0.1476, 0.8365], ["O", 0.1853, 0.7543, 0.5958], ["O", 0.7205, 0.5547, 0.852], ["O", 0.504, 0.2625, 0.9387], ["Zr", 0.4211, 0.8536, 0.9066], ["O", 0.1222, 0.3281, 0.6608], ["O", 0.0883, 0.8943, 0.6953], ["O", 0.2514, 0.1681, 0.8867], ["O", 0.3376, 0.3754, 0.7222], ["O", 0.0586, 0.6612, 0.8745], ["Zr", 0.0973, 0.9078, 0.6245], ["Zr", 0.1036, 0.1129, 0.5522], ["O", 0.54, 0.248, 0.7532], ["Zr", 0.8539, 0.6573, 0.6241], ["O", 0.0068, 0.4906, 0.5187], ["Zr", 0.4563, 0.751, 0.72], ["O", 0.0064, 0.7984, 0.9405], ["O", 0.7198, 0.7391, 0.5129], ["O", 0.3676, 0.8694, 0.4825], ["O", 0.7262, 0.9901, 0.568], ["Zr", 0.6139, 0.1315, 0.9131], ["O", 0.5583, 0.2129, 0.8474], ["Zr", 0.0895, 0.1527, 0.906], ["Zr", 0.992, 0.4288, 0.6974], ["O", 0.6887, 0.0452, 0.8009]]}, "definitions": "The barrier for holes is the channel's valence edge less the insulator's, and that for electrons is the insulator's conduction edge less the channel's. By our own rule, the glass's valence edge passes over one filled level for every 20 anions, which in oxides usually puts it 0.2 to 0.7 eV under the highest, and with nitrogen can put it further. Its conduction edge passes over up to as many empty levels that are spread over fewer than ten atoms.", "run_times": ["r²SCAN and HSE06 on the channel's crystal in our DFT code (8 atoms): 41 s on 16 vCPUs (AMD EPYC).", "melt, quench and vibrations of the glass with PET-MAD, 6 runs (103 atoms): 2,084 to 2,220 s each on 4 vCPUs (AMD EPYC).", "r²SCAN relaxation of the glass in our DFT code, 6 runs (103 atoms): 127 to 911 s each on 16 vCPUs (AMD EPYC, Intel Xeon).", "levels of the glass in our DFT code, once with HSE06 and twice with dielectric-dependent PBE0, 6 runs (103 atoms): 203 to 425 s each on 16 vCPUs (AMD EPYC, Intel Xeon).", "melt and quench of the insulator on the channel with PET-MAD, 10 runs (227 atoms): 588 to 1,374 s each on 16 vCPUs (AMD EPYC, Intel Xeon).", "r²SCAN relaxation of the stack in our DFT code, 10 runs (227 atoms): 173 to 424 s each on 16 vCPUs (AMD EPYC, Intel Xeon)."]}